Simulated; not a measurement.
{"formula": "Sr3B2N4", "space_group": "P2_12_12_1", "property": "refractive index and optical absorption", "method": {"name": "r²SCAN by independent particles, moved to HSE06's gap, without excitons, local fields, phonons or spin–orbit coupling", "program": "dft", "known_error": "In our tests on 54 crystals with direct gaps over 1.2 eV, it missed the refractive index measured below the gap by 3% on average, while Abbe numbers were about a quarter too high, and absorption near the edge was often only half the measured."}, "notes": ["Local fields, which are strong in a molecule or a molecular ion, would lower the index most along its bonds, and can halve the birefringence.", "The onsets share the error of HSE06's gap. In our tests on 150 semiconductors to which it gave 1 to 4 eV, HSE06 missed the measured gap by 0.3 eV on average, and was up to about 1 eV too narrow in ionic ones.", "The remaining notes are on the crystal's structure and ground state.", "The gap in r²SCAN is typically 20 to 30% too narrow, by our tests."], "values": {"refractive_index_at_long_wavelengths": 1.99, "electronic_permittivity": 3.95, "refractive_index_at_589_nm": 2.05, "refractive_index_at_589_nm_by_polarisation": {"along a": 2.0, "along b": 2.18, "along c": 1.95}, "birefringence_at_long_wavelengths": 0.204, "birefringence_at_589_nm": 0.231, "abbe_number": 23, "onset_of_direct_absorption_at_1_per_μm_eV": 4.48, "onset_above_band_gap_eV": 0.55, "onset_of_direct_absorption_at_10_per_μm_eV": 4.75, "direct_absorption_at_589_nm_per_μm": 0, "efficiency_of_an_ideal_solar_cell_0.5_μm_thick_by_direct_absorption_percent": 0.0}, "structure": {"cell": {"a": 3.972, "b": 10.709, "c": 13.785}, "sites": [["Sr", "4a", 0.0979, 0.1892, 0.3866], ["Sr", "4a", 0.1464, 0.4545, 0.8282], ["Sr", "4a", 0.2187, 0.344, 0.0926], ["B", "4a", 0.0906, 1.0001, 0.0207], ["B", "4a", 0.239, 0.1364, 0.7602], ["N", "4a", 0.0804, 0.3953, 0.4952], ["N", "4a", 0.0925, 0.2461, 0.7425], ["N", "4a", 0.1375, 0.9755, 0.2843], ["N", "4a", 0.2074, 0.1166, 0.0372]], "relaxed_in": "r²SCAN", "starting_structure": "a calculated one from the Open Quantum Materials Database"}, "ground_state": {"method": "r²SCAN", "program": "dft", "energy_above_hull_meV_per_atom": 0, "magnetic_order": "none"}, "notes_on_the_results": {"notes": ["Every transition is moved up by 0.66 eV, which makes the least direct gap 3.97 eV, as in HSE06. The band gap in HSE06 is 3.93 eV, and without phonons nothing is absorbed between the two.", "The transition across r²SCAN's least direct gap, at Γ, is weak: its Kane energy 2|p|²/m is 0.09 eV, as a mean over polarisations (0.00 along a, 0.26 along b and 0.00 along c). The first transition at that point whose mean Kane energy is 1 eV or more lies 1.15 eV higher.", "Direct absorption that is under 1 per μm, but can still matter in a thick piece, begins at the least direct gap of 3.97 eV.", "Some polarisation reaches 1 per μm at 4.44 eV, and at 4.54 eV all of them do, a spread of 0.10 eV. By axis, it is first reached at 4.44 eV along a, 4.54 eV along b and 4.50 eV along c.", "Up to 11 eV, the mean ε₂, smoothed by 0.1 eV, has peaks of 4.3 at 5.1 eV and 4.3 at 8.9 eV."]}, "run_times": {"this_property": ["HSE06 single point with band energies (36 atoms, 12 k-points, bands at 5 k-points): 42 s on 32 vCPUs (AMD EPYC).", "r²SCAN single point with independent-particle optics (36 atoms, 36 k-points, 18-point k-mesh for the optics, 291 bands, k·p interpolation between the k-points): 3.4 min on 4 vCPUs (AMD EPYC).", "r²SCAN single point with independent-particle optics (36 atoms, 36 k-points, 1 k-point for the optics, 120 empty bands): 33 s on 16 vCPUs (AMD EPYC).", "Together these used 45 vCPU-minutes."]}}